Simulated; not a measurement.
{"formula": "V2MoO8", "space_group": "Cm", "property": "electronic permittivity and Born charges", "method": {"name": "HSE06 perturbation theory, with the ions held, on the structure from r²SCAN+rVV10", "program": "dft", "known_error": "In our tests of HSE06 on 19 crystals without moments, the electronic permittivity was typically 2% from the measured one, and at worst 35% too low."}, "notes": ["The indices and the reflectance, at normal incidence, hold well below the gap and above the vibrations, and the polarisability is by Clausius and Mossotti's relation. A single permittivity is a mean over directions, and the single index and the reflectance follow from the mean electronic permittivity. The principal indices are listed lowest first, and the birefringence is their spread.", "Tensors have x along a and y in the plane of a and b, and a Born tensor is that of the atom at its site's listed position, with a row for each direction of the field. An element's sites are numbered in the structure's order.", "The remaining notes are on the crystal's structure and ground state.", "The gap in r²SCAN+rVV10 is typically 20 to 30% too narrow, by our tests."], "caution": "Some of these results are doubtful; see the notes after them.", "values": {"electronic_permittivity": 5.13, "refractive_index": 2.27, "principal_refractive_indices": [1.938, 2.367, 2.456], "birefringence": 0.518, "reflectance_below_the_gap": 0.15, "electronic_polarisability_Å3_per_formula_unit": 19.7, "electronic_permittivity_tensor": [[6.02, 0, -0.19], [0, 5.6, 0], [-0.19, 0, 3.77]], "born_charges_e": [{"site": "V1", "mean": 5.87, "tensor": [[7.26, 0, -0.59], [0, 6.21, 0], [-0.43, 0, 4.14]]}, {"site": "V2", "mean": 5.74, "tensor": [[7.26, 0, -0.55], [0, 5.97, 0], [-0.36, 0, 3.98]]}, {"site": "Mo", "mean": 9.05, "tensor": [[10.59, 0, -0.13], [0, 11.39, 0], [-0.46, 0, 5.17]]}, {"site": "O1", "mean": -1.36, "tensor": [[-0.65, 0, 0.19], [0, -0.65, 0], [0.05, 0, -2.77]]}, {"site": "O2", "mean": -3.44, "tensor": [[-7.88, 0, 1.85], [0, -1.43, 0], [1.09, 0, -1.01]]}, {"site": "O3", "mean": -1.66, "tensor": [[-0.83, 0, 0.07], [0, -0.8, 0], [0.01, 0, -3.35]]}, {"site": "O4", "mean": -3.38, "tensor": [[-7.89, 0, 0.19], [0, -1.41, 0], [0.35, 0, -0.84]]}, {"site": "O5", "mean": -1.32, "tensor": [[-0.65, 0, 0.29], [0, -0.62, 0], [0.09, 0, -2.68]]}, {"site": "O6", "mean": -2.91, "tensor": [[-2.76, 0, -0.66], [0, -5.1, 0], [-0.2, 0, -0.88]]}, {"site": "O7", "mean": -3.76, "tensor": [[-1.74, 0, 0], [0, -8.63, 0], [0.07, 0, -0.9]]}, {"site": "O8", "mean": -2.84, "tensor": [[-2.72, 0, -0.66], [0, -4.93, 0], [-0.22, 0, -0.87]]}]}, "structure": {"cell": {"a": 18.887, "b": 3.633, "c": 4.149, "beta": 89.89}, "sites": [["V", "2a", 0, 0, 0], ["V", "2a", 0.3788, 0, 0.7864], ["Mo", "2a", 0.1889, 0, 0.8064], ["O", "2a", 0.0019, 0, 0.3804], ["O", "2a", 0.0907, 0, 0.891], ["O", "2a", 0.1891, 0, 0.3983], ["O", "2a", 0.2881, 0, 0.8865], ["O", "2a", 0.3781, 0, 0.4059], ["O", "2a", 0.4812, 0, 0.9015], ["O", "2a", 0.6897, 0, 0.9081], ["O", "2a", 0.8983, 0, 0.8864]], "relaxed_in": "r²SCAN+rVV10", "starting_structure": "a calculated one from the Alexandria database"}, "ground_state": {"method": "r²SCAN+rVV10", "program": "dft", "energy_above_hull_meV_per_atom": 31, "magnetic_order": "none"}, "notes_on_the_results": {"notes": ["Where the gap without exact exchange is narrow or closed, as it is here, HSE06's electronic permittivity can be far off.", "The structure's stability wasn't tested in HSE06. In r²SCAN+rVV10 a vibration at Γ is imaginary, at 117i cm⁻¹."]}, "run_times": {"this_property": ["HSE06 single point (11 atoms, 30 k-points): 13 s on 16 vCPUs (AMD EPYC).", "HSE06 DFPT permittivity and Born charges with their ground state (11 atoms, 30 k-points, further k-points of its own for the field's response): 62 s on 16 vCPUs (AMD EPYC).", "Together these used 20 vCPU-minutes."]}}